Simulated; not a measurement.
{"formula": "Sc2CoAl4Ge2", "space_group": "I4/mmm", "property": "surface energy and work function", "of": {"face": "(1 0 1)", "termination": "Al, with Ge at 0.40 Å beneath it as cut"}, "method": {"name": "r²SCAN on a slab", "program": "dft", "known_error": "In our r²SCAN tests, work functions were 0.2 eV too low on average and up to 0.7 (37 faces of 16 crystals), and five elements' mean surface energies within 21% of measurement; compounds' are untested."}, "notes": ["The slab has no spin, so any moment that Co would take up at the face is left out.", "The surface stress is rough: in our test on one face of a metal, it went from 0.8 to 1.9 N/m with the mesh and the thickness.", "The slab is bare and stoichiometric. A learned potential (PET-OMat) chose its cut and starting positions, from which r²SCAN relaxed it. A reconstruction may have been missed, and no other thickness was tried."], "values": {"surface_energy_J_per_m2": 1.54, "work_function_eV": 4.2, "tensile_surface_stress_averaged_over_directions_N_per_m": 1.5, "outer_atoms_move_out_from_slab_middle_A": {"Al": -0.1}}, "structure": {"cell": {"a": 4.014, "c": 18.774}, "sites": [["Sc", "4e", 0, 0, 0.1841], ["Co", "2a", 0, 0, 0], ["Al", "8g", 0, 0.5, 0.0683], ["Ge", "4e", 0, 0, 0.3306]], "relaxed_in": "r²SCAN", "starting_structure": "a calculated one, made by putting other elements into a structure from the Materials Project or the Crystallography Open Database and relaxing it with the learned potential PET-OMat", "slab": {"atoms": 27, "thickness_A": 11.8, "surface_cell": {"a": 4.01, "b": 9.81, "gamma": 101.8}}}, "ground_state": {"method": "r²SCAN", "program": "dft", "energy_above_hull_meV_per_atom": 0, "magnetic_order": "none"}, "notes_on_the_results": {"notes": ["The cut breaks 13.0 Al–Al (2.57 to 2.84 Å), 10.4 Sc–Ge (2.85 Å), 5.2 Al–Ge (2.76 Å), 5.2 Co–Al (2.38 Å) and 5.2 Sc–Al (2.96 Å) bonds per nm², for the two new faces together."]}, "run_times": {"this_property": ["The learned potential PET-OMat, first guess at the structure, which DFT may not use (9 atoms): 8 s on 4 vCPUs (AMD EPYC).", "The learned potential PET-OMat, screening and relaxations of candidate slabs, 3 runs (at most 112 atoms): from 44 s (1 face) to 3.6 min (13 faces) on 16 vCPUs (AMD EPYC), summing to 5.2 min.", "r²SCAN relaxation in a fixed cell, 3 runs (cell with vacuum): from 10 s (18 atoms, 81 k-points, 4 steps) to 53 s (36 atoms, 36 k-points, 5 steps) on 16 vCPUs, summing to 1.7 min.", "r²SCAN single point, 3 runs (cell with vacuum): from 15 s (18 atoms, 196 k-points) to 60 s (36 atoms, 70 k-points) on 16 vCPUs (AMD EPYC), summing to 1.9 min.", "r²SCAN single point, 3 runs (9 atoms): from 43 s (1,372 k-points) to 86 s (1,400 k-points) on 4 vCPUs (AMD EPYC), summing to 3.6 min.", "Together these used 2.6 vCPU-hours.", "These runs were for 3 cuts of its faces together."]}}